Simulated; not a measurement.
{"formula": "Bi2Se3", "space_group": "R-3m", "property": "a dopant's or impurity's charge states, levels and formation energy", "of": {"defect": "Sr on Bi's site"}, "series": ["Guests on Bi's site in Bi2Se3 (R-3m)", "Sr on Bi's site in different crystals"], "results": {"r²SCAN+rVV10": {"method": {"name": "r²SCAN+rVV10 supercell at one k-point, searched from several starting structures in PBEsol, corrected for its size, and set against HSE06's band edges, with the energies of the states that are stable or nearly so from a larger supercell of 95 atoms at four k-points", "program": "VASP 6.6.1 for the supercells and the alignment of the band edges, and our DFT code for the host's permittivities, gap in HSE06 and competing phases, with our own scripts for the search, the relaxations and the size correction", "known_error": "As it's run here, 23 levels of single acceptors were 0.20 eV from measured ones on average, or 48% of their mean depth, and mostly too deep. It gave no value for 1 more, which may be the harder ones. For impurities of all sorts it missed our pass mark in Ge, since it lacked over a fifth of the levels and it often mistook the change from one guest to another: 29 levels were 24% of the gap off on average, and mostly too high. The tests of the method as it's run here weren't blind: the calculation, and our rules for which values count, were refined after results on those cases had been seen, though nothing was fitted to them. With earlier builds and no larger supercell, a blind test missed our pass mark on 15 acceptors, whose depths were 0.20 eV from measured ones on average (75% of the mean depth), and mostly too large. Formation energies were checked only for 8 interstitial 3d metals in Si, and were 0.43 eV (16%) from measured ones on average, and mostly too low.", "formation_energies": "They are VASP's, all lowered by 0.03 eV, which is our DFT code's difference from it on single points at a charge of −1, each with its own elements. That is because VASP's PAW files here are lighter."}, "values": {"host_band_gap_in_HSE06_eV": 0.81, "stable_charges": [0, -1], "transition_levels": [{"charges": "0/-1", "rests_on": "a hydrogen-like model with r²SCAN's band mass", "above_valence_band_eV": 0.0, "below_conduction_band_eV": 0.81, "kind": "shallow acceptor"}], "formation_energy_with_fermi_level_at_valence_band_top_eV": {"0": 0.92, "-1": 0.92}, "formation_energy_with_fermi_level_in_mid_gap_eV": 0.52, "growth_for_these_energies": {"favours_the_defect": "most", "chemical_potentials_from_elements_at_0_K_eV": {"Sr": -4.82, "Bi": -1.09}, "in_equilibrium_with": ["solid SrBiSe₃ from the Materials Project"]}}, "bader_charges": {"method": "Bader's partition of r²SCAN+rVV10's density in our DFT code, on VASP's structures and spins, in units of e. They are usually much smaller than formal charges.", "by_the_cell's_charge": {"−1": {"guest": 1.48, "atom_that_it_replaces": 1.11, "nearest_neighbours": [{"element": "Se", "count": 6, "mean_charge": -0.9, "in_the_perfect_crystal": -0.78}]}}}, "second_code": {"method": "Our DFT code repeated the stable states in r²SCAN+rVV10 as single points on VASP's structures and spins, with its own PAW files and its own energies of the elements. It then searched each for a lower electronic state, with the spin free and the atoms held. The structures, the band edges, any change in a larger supercell and any hydrogen-like estimate are taken from the first calculation, so those aren't checked.", "formation_energy_from_the_elements_in_mid_gap": {"VASP_eV": -3.18, "dft_eV": -3.21, "difference_as_percent": -1.0}, "search_by_charge": {"−1": "It found no state more than 0.05 eV lower."}}}, "HSE06": {"method": {"name": "HSE06 supercell at one k-point, with the atoms relaxed from where r²SCAN+rVV10 left them after a search in PBEsol, and corrected for its size, with r²SCAN+rVV10's changes of energy in a larger supercell of 95 atoms at four k-points", "program": "Our DFT code, after the semilocal runs in VASP 6.6.1, with our own scripts for the search, the relaxations and the size correction", "known_error": "As it's run here, 22 levels of single acceptors were 0.12 eV from measured ones on average, or 29% of their mean depth. It gave no value for 2 more, which may be the harder ones. For impurities of all sorts it missed our pass mark in Ge, since it lacked over a fifth of the levels and it often mistook the change from one guest to another: 30 levels were 24% of the gap off on average, and mostly too high. The tests of the method as it's run here weren't blind: the calculation, and our rules for which values count, were refined after results on those cases had been seen, though nothing was fitted to them."}, "values": {"host_band_gap_eV": 0.84, "stable_charges": [0, -1], "transition_levels": [{"charges": "0/-1", "rests_on": "a hydrogen-like model with r²SCAN's band mass", "above_valence_band_eV": 0.0, "below_conduction_band_eV": 0.84, "kind": "shallow acceptor"}]}}, "DD-RSH-CAM": {"method": {"name": "DD-RSH-CAM supercell at one k-point, with the atoms relaxed from where r²SCAN+rVV10 left them after a search in PBEsol, and corrected for its size, with r²SCAN+rVV10's changes of energy in a larger supercell of 95 atoms at four k-points", "program": "Our DFT code, after the semilocal runs in VASP 6.6.1, with our own scripts for the search, the relaxations and the size correction", "known_error": "As it's run here, 20 levels of single acceptors were 0.53 eV from measured ones on average, or 122% of their mean depth, and mostly too deep. We count that as a miss. It gave no value for 4 more, which may be the harder ones. For impurities of all sorts it missed our pass mark in Ge, since it lacked over a fifth of the levels and it often mistook the change from one guest to another: 30 levels were 23% of the gap off on average, and mostly too high. The tests of the method as it's run here weren't blind: the calculation, and our rules for which values count, were refined after results on those cases had been seen, though nothing was fitted to them."}, "values": {"host_band_gap_eV": 0.75, "stable_charges": [0, -1], "transition_levels": [{"charges": "0/-1", "rests_on": "a hydrogen-like model with r²SCAN's band mass", "above_valence_band_eV": 0.0, "below_conduction_band_eV": 0.75, "kind": "shallow acceptor"}]}}}, "agreement": "The functionals r²SCAN+rVV10, HSE06 and DD-RSH-CAM agree that this defect can turn negative (an acceptor level), and that it is stable at a charge of 0 and −1. A level counts here however deep it is, and needn't dope the crystal. The one level that can be compared is (0/−1): r²SCAN+rVV10, HSE06 and DD-RSH-CAM make it shallow by the same hydrogen-like model, and differ by under 1% of the gap. These results aren't independent: the hybrids start from r²SCAN+rVV10's structures and spins, or from each other's, and try no other charge, and r²SCAN+rVV10 takes HSE06's band edges.", "formation_energy_from_the_elements_in_mid_gap": {"about": "The guest comes from its element at 0 K, and any atom that it replaces returns to its own, so no compound limits their chemical potentials. The Fermi level is in the middle of HSE06's gap, and each method has its own lowest charge there. The elements have r²SCAN's structures and magnetic orders in each method, but for weak moments and moves worth under 0.05 eV, and any change that r²SCAN found in a larger supercell is added in each. Unless it's noted otherwise, the r²SCAN and rev-vdW-DF2 values are VASP's, shifted by our DFT code's difference from it on single points in r²SCAN. The HSE06 value comes from the same code and supercells as its levels, with no dispersion forces. The rev-vdW-DF2 value comes from single points in VASP on r²SCAN's structures and spins, at each charge within 0.5 eV of the lowest in r²SCAN. HSE06's and rev-vdW-DF2's formation energies haven't been checked against measurements.", "r²SCAN+rVV10": {"program": "VASP, shifted towards our DFT code", "charge": -1, "energy_eV": -3.21}, "HSE06": {"program": "our DFT code", "charge": -1, "energy_eV": -3.09, "by_charge_with_fermi_level_at_valence_band_top_eV": {"−1": -2.67}}, "rev-vdW-DF2": {"program": "VASP, shifted towards our DFT code", "charge": -1, "energy_eV": -2.77}, "agreement": {"on_the_sign": "they agree", "spread_eV": 0.44, "spread_as_percent_of_the_mean_size": 15}}, "explaining_quantities": {"about": "These are for the first supercell, and the charges that came out stable, except those whose energy is only an estimate. Each functional relaxes from the last one's structure, and stops once it's predicted to gain under 8 meV more (16 in r²SCAN, after its first step), so distances may be a few hundredths of an Å off its own minimum, or still the last one's. One k-point can split bonds that should be equal, by as much as 6% for a soft centre in a narrow gap, and so a splitting of that size doesn't show a real distortion. A guest's move off its site may be false too. Orbitals are Kohn–Sham ones at the supercell's one k-point, which misses the band edges, and count from that functional's own valence-band top with no correction for the cell's charge, so they aren't transition levels. The nearest atoms needn't all be bonded.", "host_band_edges_on_r²SCAN+rVV10's_structure_with_the_mean_potentials_aligned": {"r²SCAN+rVV10": {"valence_band_top_eV": 0.0, "conduction_band_bottom_eV": 0.59}, "HSE06": {"valence_band_top_eV": -0.17, "conduction_band_bottom_eV": 0.64}}, "host_static_permittivity_in_r²SCAN_principal_values": [14.5, 81.7, 81.7], "r²SCAN+rVV10": {"moments_and_shares": "within VASP's atomic spheres", "nearest_atoms_of_the_replaced_atom_Å": {"Se": [2.84, 2.85, 2.86, 3.07, 3.07, 3.07]}, "by_charge": {"-1": {"no_atom_moved_in_this_functional": true, "nearest_atoms_Å": {"Se": [3.02, 3.03, 3.03, 3.09, 3.1, 3.11]}, "guest_off_its_site_Å": 0.02, "largest_move_of_a_host_atom_Å": 0.21, "the_cell's_moment_μB": 0, "highest_filled_orbital": {"eV": -0.29, "percent_on_the_guest": 0}, "lowest_empty_orbital": {"eV": 1.17, "percent_on_the_guest": 0}}}}, "HSE06": {"moments_and_shares": "Hirshfeld's and Voronoi's, in our DFT code", "nearest_atoms_of_the_replaced_atom_Å": {"Se": [2.84, 2.84, 2.85, 3.06, 3.06, 3.07]}, "by_charge": {"-1": {"nearest_atoms_Å": {"Se": [3.03, 3.04, 3.04, 3.09, 3.09, 3.1]}, "guest_off_its_site_Å": 0.02, "largest_move_of_a_host_atom_Å": 0.22, "the_cell's_moment_μB": 0, "highest_filled_orbital": {"eV": -0.29, "percent_on_the_guest": 1}, "lowest_empty_orbital": {"eV": 1.46, "percent_on_the_guest": 0}}}}, "DD-RSH-CAM": {"moments_and_shares": "Hirshfeld's and Voronoi's, in our DFT code", "nearest_atoms_of_the_replaced_atom_Å": {"Se": [2.84, 2.84, 2.85, 3.07, 3.07, 3.07]}, "by_charge": {"-1": {"no_atom_moved_in_this_functional": true, "nearest_atoms_Å": {"Se": [3.02, 3.02, 3.02, 3.09, 3.1, 3.11]}, "guest_off_its_site_Å": 0.02, "largest_move_of_a_host_atom_Å": 0.21, "the_cell's_moment_μB": 0, "highest_filled_orbital": {"eV": -0.32, "percent_on_the_guest": 1}, "lowest_empty_orbital": {"eV": 1.35, "percent_on_the_guest": 0}}}}}, "structure": {"host": {"relaxed_in": "r²SCAN+rVV10", "relaxed_by": "our DFT code", "cell": {"a": 4.145, "c": 29.28}, "sites": [["Bi", "6c", 0, 0, 0.3994], ["Se", "3a", 0, 0, 0], ["Se", "6c", 0, 0, 0.2143]], "starting_structure": "a measured one from the Crystallography Open Database"}, "defect_in_r²SCAN+rVV10": {"supercell_vectors_Å": [[-10.362, 3.589, 0.0], [-4.145, -4.786, -9.76], [-6.217, -5.982, 9.76]], "the_16_nearest_atoms_from_the_guest_by_charge_Å": {"-1": [["Se", -2.22, -1.29, 1.59], ["Se", 2.25, -1.27, 1.57], ["Se", 0.01, 2.6, 1.56], ["Se", 2.08, 1.2, -1.95], ["Se", -2.11, 1.2, -1.93], ["Se", -0.03, -2.41, -1.96], ["Bi", 2.09, -3.57, 0.0], ["Bi", -4.14, -0.04, 0.01], ["Bi", -2.1, -3.57, 0.0], ["Bi", 2.05, 3.61, -0.02], ["Bi", -2.05, 3.61, -0.01], ["Bi", 4.16, -0.04, 0.01], ["Bi", 0.0, 2.39, -3.85], ["Bi", 2.06, -1.2, -3.85], ["Bi", -2.08, -1.19, -3.86], ["Se", -0.02, -2.39, 4.31]]}}}, "notes": {"on all the methods": ["Charges from +1 to −1 were calculated, in a supercell of 50 atoms whose images lie 11.0 Å apart. There, at one mean-value k-point, away from Γ, VASP relaxed 21 defect structures with PBEsol, and then, with r²SCAN+rVV10, the best at each charge that the defect held. A relaxation stops, often at its first step in the second functional, once it is predicted to gain under 4 meV more in the first or 8 meV in the second (16 after its first step), and that gain is counted. One that runs out of steps may have up to 50 meV left. The size correction (after Kumagai and Oba) uses a static permittivity of 15 to 82 by axis. Of the structures in PBEsol, 4 began from random distortions, at a charge of −1. Where PBEsol left other forms near the best there, the lowest few were relaxed in r²SCAN+rVV10 too. That stage found no clearly lower state that is counted.", "Only the nearest neighbours are listed, so longer bonds may be left out.", "Every value leaves out spin–orbit coupling, which in r²SCAN+rVV10 narrows the host's gap by 0.55 eV (91%).", "The host was relaxed with its symmetry kept. On a coarser k-mesh that both codes took, VASP's gap with the supercell's PAW files differs from our DFT code's in HSE06 by +0.001 eV (+0.1%), and in DD-RSH-CAM by +0.022 eV (+3.0%).", "DD-RSH-CAM's share of exact exchange comes from the electronic permittivity in r²SCAN, and wasn't made self-consistent. Fitted to the screening in the random-phase approximation on r²SCAN's bands, its inverse range is 1.19 Å⁻¹.", "Spin–orbit coupling closes the host's gap in r²SCAN, or nearly does, and may invert its bands, so that gap's change may understate how far the edges move.", "The search can still miss a lower structure. In 91 settled defects of a random sample, twelve further random starting structures at each charge that they held lowered the least energy at some Fermi level by over 0.1 eV in 11, in r²SCAN's first supercell. The median of those falls was 0.4 eV (17% of the gap), and the largest 1.9 eV. Counting unstable charges too, 27 of 424 states fell by over 0.1 eV. This record's values include no such further random structures.", "To scale any error here, 0.1 eV is 12% of this crystal's gap in HSE06. The tests and other runs of ours that the methods' notes cite mostly used earlier builds of the programs."], "on r²SCAN+rVV10": ["Aligned by the mean electrostatic potential, HSE06's valence-band top lies 0.17 eV below r²SCAN+rVV10's, and its conduction-band bottom 0.05 eV above r²SCAN+rVV10's, whose gap is 0.59 eV with the supercell's settings. Unless it is said below, a deep level stays put while those edges move, so its depth changes by that edge's shift.", "With r²SCAN+rVV10, VASP also relaxed the states that are stable or nearly so in a larger supercell, of 95 atoms whose images lie 14.3 Å apart, and corrected them likewise. That changed their energies by +0.09 eV at −1. In that cell they and the perfect crystal were last relaxed with four k-points in place of one, which by itself changed their energies by up to 0.12 eV. The results include those changes, while the structures are the first cell's. Any other charge takes the change of the nearest one that was repeated. Counting from the valence-band top, the first cell alone gave (0/−1) shallow, under 0.01 eV from the valence-band top by a hydrogen-like model.", "The level (0/−1) is shallow: no deeper state of its hole was found by a search that began in PBEsol, and a hydrogen-like model with a calculated band mass of 0.32 free-electron masses binds it by under 0.01 eV.", "At a charge of −1, it has 6 Se at 3.02 to 3.11 Å, where Bi had 6 Se at 2.85 to 3.08 Å.", "With the Fermi level at the valence-band top, the formation energy is 1.90 eV at a charge of +1. By these runs that charge is never stable, and in a larger cell the defect may not keep it.", "The chemical potentials rest on energies at 0 K in r²SCAN+rVV10, by our DFT code, of the elements, the host and any competing phases, each relaxed within its symmetry and searched for lower magnetic states in small cells. Those phases were picked from lists of known and predicted crystals by earlier calculations and learned potentials' estimates, so one may have been missed. Unmeasured cells that seem to be only the host with a little of the guest weren't counted.", "The formation energy depends only on the difference between the two chemical potentials, and other pairs may give the same."], "on HSE06": ["Our DFT code then relaxed the perfect cell and three of the defect's structures in HSE06, on the same lattice but without dispersion forces. The perfect cell's atoms moved by up to 0.03 Å, which gained 0.04 eV, and the defect's structures were given the same moves beforehand. The valence-band top and the gap of 0.84 eV are HSE06's by our DFT code for the crystal's own cell, whose atoms were relaxed likewise, but on a k-mesh and with its symmetry kept. That widened the gap by 0.03 eV.", "At each structure's end our DFT code searched for a lower electronic state, with the net spin free. The atoms were held in that search, so it can miss a state that is lower only once they have moved. For the states that count it found none more than 0.03 eV lower.", "With r²SCAN+rVV10, VASP also relaxed the states that are stable or nearly so in a larger supercell, of 95 atoms whose images lie 14.3 Å apart, and corrected them likewise. That changed their energies by +0.09 eV at −1. In that cell they and the perfect crystal were last relaxed with four k-points in place of one, which by itself changed their energies by up to 0.12 eV. HSE06 wasn't run in that cell, and its energies at those charges are given the same changes. Any other charge takes the change of the nearest one that was repeated.", "As the Fermi level rises through the gap, the defect's charge goes from 0 to −1. (0/−1) is shallow: no deeper state of its hole was found, and a hydrogen-like model with a calculated band mass of 0.32 free-electron masses binds it by under 0.01 eV. No positive state was found to be stable in the gap (though the crossing (+1/−1) lies only 0.31 eV inside the valence band).", "Counting from the valence-band top, the study from r²SCAN+rVV10's energies, in HSE06's gap of 0.81 eV on r²SCAN's structure, has (0/−1) shallow, under 0.01 eV from the valence-band top by a hydrogen-like model.", "At a charge of −1, it has 6 Se at 3.03 to 3.10 Å, where Bi had 6 Se at 2.84 to 3.07 Å.", "At a charge of +1 it can rearrange, but the best such structure that was found misses being stable by 0.62 eV where it comes nearest: it has 6 Se at 2.93 to 3.10 Å, where Bi had 6 Se at 2.84 to 3.07 Å, and lies 0.4 Å off the site, and 2 Se atoms have moved 1.0 Å off their sites, and two Se have formed a bond of 2.39 Å.", "In HSE06 some of the charge is in a band at a charge of 0, so that state is left out.", "The defect's own relaxation in HSE06 gained 0.03 eV at +1 and 0.01 eV at −1.", "These further numbers aren't settled. A state at a charge of 0 isn't counted, since some of the charge is in a band. If it is counted, then by HSE06's own states, at +1, 0 and −1, (0/−1) lies 0.17 eV inside the valence band. The energy of so spread a hole depends on the cell. At its one k-point, the perfect crystal's highest filled level lies 0.32 eV below the valence-band top, and the hole gains up to 0.09 eV by exchange with itself.", "A shallow level's depth isn't the hybrid's own, since the model takes the mass and permittivity that the study in r²SCAN used."], "on DD-RSH-CAM": ["Our DFT code then relaxed the perfect cell and three of the defect's structures in DD-RSH-CAM, on the same lattice but without dispersion forces. The perfect cell's atoms moved by up to 0.01 Å, which gained 0.01 eV, and the defect's structures were given the same moves beforehand. The valence-band top and the gap of 0.75 eV are DD-RSH-CAM's by our DFT code for the crystal's own cell, whose atoms were relaxed likewise, but on a k-mesh and with its symmetry kept. That widened the gap by 0.02 eV. DD-RSH-CAM's share of exact exchange falls from 100% at short range to 6% at long range, which is the inverse of the crystal's electronic permittivity, and is half way between at 0.4 Å.", "At each structure's end our DFT code searched for a lower electronic state, with the net spin free. The atoms were held in that search, so it can miss a state that is lower only once they have moved. For the states that count it found none more than 0.03 eV lower.", "With r²SCAN+rVV10, VASP also relaxed the states that are stable or nearly so in a larger supercell, of 95 atoms whose images lie 14.3 Å apart, and corrected them likewise. That changed their energies by +0.09 eV at −1. In that cell they and the perfect crystal were last relaxed with four k-points in place of one, which by itself changed their energies by up to 0.12 eV. DD-RSH-CAM wasn't run in that cell, and its energies at those charges are given the same changes. Any other charge takes the change of the nearest one that was repeated.", "As the Fermi level rises through the gap, the defect's charge goes from 0 to −1. (0/−1) is shallow: no deeper state of its hole was found, and a hydrogen-like model with a calculated band mass of 0.32 free-electron masses binds it by under 0.01 eV. No positive state was found to be stable in the gap (though the crossing (+1/−1) lies only 0.40 eV inside the valence band).", "Counting from the valence-band top, the study from r²SCAN+rVV10's energies, in HSE06's gap of 0.8 eV, has (0/−1) shallow, under 0.01 eV from the valence-band top by a hydrogen-like model.", "At a charge of −1, it has 6 Se at 3.02 to 3.11 Å, where Bi had 6 Se at 2.85 to 3.08 Å.", "In DD-RSH-CAM some of the charge is in a band at a charge of 0, so that state is left out.", "The defect's own relaxation in DD-RSH-CAM gained 0.02 eV at +1 and 0.00 eV at −1.", "These further numbers aren't settled. A state at a charge of 0 isn't counted, since some of the charge is in a band. If it is counted, then by DD-RSH-CAM's own states, at +1, 0 and −1, (0/−1) lies 0.18 eV inside the valence band. The energy of so spread a hole depends on the cell. At its one k-point, the perfect crystal's highest filled level lies 0.35 eV below the valence-band top, and the hole gains up to 0.11 eV by exchange with itself.", "A shallow level's depth isn't the hybrid's own, since the model takes the mass and permittivity that the study in r²SCAN used."]}, "run_times": ["HSE06 single point, with a search for lower states, in our DFT code (50 atoms): 181 s on 8 vCPUs (AMD EPYC).", "HSE06 relaxation, with a search for lower states, in our DFT code, 4 runs (50 atoms): 203 to 916 s each on 8 vCPUs (AMD EPYC, Intel Xeon).", "HSE06 band edges of the host in our DFT code (5 atoms): 5 s on 16 vCPUs (AMD EPYC).", "HSE06 relaxation of the host's own cell in our DFT code (5 atoms): 45 s on 8 vCPUs (Intel Xeon).", "HSE06 band edges of the host in our DFT code (5 atoms): 14 s on 8 vCPUs (AMD EPYC).", "DD-RSH-CAM single point, with a search for lower states, in our DFT code (50 atoms): 342 s on 8 vCPUs (AMD EPYC).", "DD-RSH-CAM relaxation, with a search for lower states, in our DFT code, 4 runs (50 atoms): 187 to 1,195 s each on 8 vCPUs (AMD EPYC).", "DD-RSH-CAM band edges of the host in our DFT code, 2 runs (5 atoms): 8 to 17 s each on 16 vCPUs (AMD EPYC, Intel Xeon).", "DD-RSH-CAM relaxation of the host's own cell in our DFT code (5 atoms): 32 s on 8 vCPUs (AMD EPYC).", "HSE06 single point of a reference in our DFT code, 2 runs (1 to 2 atoms): 14 to 16 s each on 8 vCPUs (AMD EPYC, Intel Xeon).", "r²SCAN+rVV10 single point, with a search for lower states, in our DFT code, 2 runs (50 atoms): 154 to 304 s each on 8 vCPUs (Intel Xeon).", "r²SCAN+rVV10 single point of a reference in our DFT code, 2 runs (1 to 2 atoms): 8 to 14 s each on 8 vCPUs (Intel Xeon)."]}